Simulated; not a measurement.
{"formula": "Cu2CdGeTeSe3", "space_group": "Cm", "property": "point defect", "of": {"defect": "N on Te's site"}, "method": {"name": "r²SCAN+rVV10 supercell at one k-point, searched from several starting structures in PBEsol, corrected for its size, and set against HSE06's band edges", "program": "VASP 6.6.1, with our DFT code for the band edges and the permittivity, and pydefect 0.10.1 for the correction", "known_error": "Twenty-four acceptors' levels were 0.26 eV from measured ones on average, and mostly too deep; formation energies were 0.5 eV off for Schottky and Frenkel pairs, nearly all in halides, and a like calculation of neutral oxygen vacancies was 0.8 eV off."}, "notes": ["Charges from +1 to −1 were calculated, in a supercell of 48 atoms whose images lie 10.8 Å apart. There, at one mean-value k-point, away from Γ, VASP relaxed eight defect structures with PBEsol, and then, with r²SCAN+rVV10, the best at each charge that the defect held. A relaxation stops, often at its first step in the second functional, once it is predicted to gain under 4 meV more in the first or 8 meV in the second, and that gain is counted. One that runs out of steps may have up to 50 meV left. The size correction (after Kumagai and Oba) uses a static permittivity of 12.7 to 13.5 by axis, from our DFT code's perturbation theory with r²SCAN. That functional gives this crystal a direct gap of only 0.16 eV, so the permittivity is a rough one, from a coarse k-mesh that avoids the points of high symmetry.", "N₂ is taken as no richer than at 1000 K and 1 bar, and all else is at 0 K.", "Only the nearest neighbours are listed, so longer bonds may be left out.", "The remaining notes are on the crystal's structure and ground state.", "The ground state's two gaps alone don't show whether spin–orbit coupling has inverted the bands.", "r²SCAN+rVV10 puts Cu's and Ag's filled d levels too high, so such a compound's gap is typically 0.6 to 1.1 eV too narrow, and can close."], "structure": {"cell": {"a": 8.29, "b": 8.259, "c": 6.937, "beta": 125.91}, "sites": [["Cu", "4b", 0, 0.2365, 0], ["Cd", "2a", 0.4921, 0, 0.4749], ["Ge", "2a", 0.978, 0, 0.4824], ["Te", "2a", 0.3632, 0, 0.7678], ["Se", "2a", 0.8868, 0, 0.7536], ["Se", "4b", 0.3545, 0.2704, 0.2157]], "relaxed_in": "r²SCAN+rVV10", "starting_structure": "a calculated one from the Open Quantum Materials Database"}, "values": {"host_band_gap_eV": 0.8, "stable_charges": [0, -1], "transition_levels": [{"charges": "0/-1", "above_valence_band_eV": 0.04, "below_conduction_band_eV": 0.76, "kind": "shallow acceptor"}], "formation_energy_with_fermi_level_at_valence_band_top_eV": {"0": 2.92, "-1": 2.97}, "formation_energy_with_fermi_level_in_mid_gap_eV": 2.57, "growth_for_these_energies": {"favours_the_defect": "most", "chemical_potentials_from_elements_at_0_K_eV": {"N": -1.03, "Te": -0.14}, "in_equilibrium_with": ["the phases into which the crystal would decompose, in its place", "elemental Ge", "N₂ gas at 1000 K and 1 bar", "solid GeTe from Alexandria"]}}, "ground_state": {"method": "r²SCAN+rVV10", "program": "our DFT code", "energy_above_hull_meV_per_atom": 17, "magnetic_order": "none"}, "notes_on_the_results": {"notes": ["Aligned by the mean electrostatic potential, HSE06's valence-band top lies 0.48 eV below r²SCAN+rVV10's, and its conduction-band bottom 0.17 eV above r²SCAN+rVV10's, whose gap is 0.15 eV with the supercell's settings. These values leave out spin–orbit coupling, which narrows the ground state's gap by 0.07 eV. Unless it is said below, a deep level stays put while those edges move, so its depth changes by that edge's shift.", "The level (0/−1) is shallow: no deeper state of its hole was found by a search that began in PBEsol, and a hydrogen-like model with a calculated band mass of 0.51 free-electron masses binds it by roughly 0.041 eV.", "At a charge of −1, it has 1 Ge at 1.85 Å, 2 Cu at 1.95 Å and 1 Cd at 2.24 Å, where Te had 2 Cu at 2.54 Å, 1 Ge at 2.59 Å and 1 Cd at 2.80 Å, and lies 0.3 Å off the site, and 2 Cu atoms have moved 0.8 Å towards the defect's site.", "These energies put the crystal 17 meV per atom above its competing phases of other formulas, which is within the functional's error, so it is taken as level with them, which narrows the chemical potentials' range or fixes them."]}, "run_times": {"this_property": ["Our DFT code, r²SCAN single point, 2 runs (8 atoms): 12 s (60 k-points) and 26 s (200 k-points) on 4 vCPUs (AMD EPYC).", "Our DFT code, r²SCAN single point with band energies (8 atoms, 128 k-points, bands at 172 k-points): 19 s on 16 vCPUs (AMD EPYC).", "Our DFT code, r²SCAN single point with band energies (8 atoms, 128 k-points, bands at 15 k-points): 20 s on 4 vCPUs (AMD EPYC).", "Our DFT code, HSE06 single point with band energies, 2 runs (8 atoms, 75 k-points): 2.6 min (bands at 5 k-points) and 2.8 min (bands at 3 k-points) on 16 vCPUs (AMD EPYC).", "Our DFT code, HSE06 single point (8 atoms, 75 k-points): 73 s on 16 vCPUs (AMD EPYC).", "Our DFT code, r²SCAN single point with band energies (8 atoms, 100 k-points, bands at 4 k-points): 16 s on 4 vCPUs (AMD EPYC).", "Our DFT code, r²SCAN DFPT permittivity and Born charges with their ground state (8 atoms, 45 k-points): 3.2 min on 16 vCPUs (AMD EPYC).", "Our DFT code, r²SCAN DFPT Γ-point phonons with their ground state (8 atoms, 45 k-points): 16 min on 16 vCPUs (AMD EPYC).", "pydefect, finite-size charge corrections, 7 runs: 2 s each on 4 vCPUs (AMD EPYC), summing to 14 s.", "Its runs, timed or not, include those on the perfect crystal, and any on an element, but not those behind its hull of competing phases."]}}